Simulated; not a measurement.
{"formula": "Cs2EuCl4", "space_group": "I4/mmm", "property": "relaxed structure and formation energy", "method": {"name": "r²SCAN+rVV10", "program": "dft"}, "notes": ["A learned potential took the relaxation's first steps, and DFT finished it. No distortion of lower symmetry was looked for, except any that an order of spins or orbitals brings, so the crystal may be unstable against one.", "The hull is built from a list of measured and predicted phases of these elements, in the same method. Most of those were relaxed by a learned potential and then loosely by DFT, which in a few left the potential's cell as it was.", "A label such as Cl1 counts that element's sites, in the structure's order.", "The formation energy is relative to bcc Cs, distorted bcc Eu (antiferromagnetic in r²SCAN+rVV10) and Cl₂ molecules.", "Our list of phases has no other structure of this formula, so none was compared.", "r²SCAN can make the volume of a compound of divalent Eu 5% too small.", "r²SCAN+rVV10 can choose the wrong magnetic order, or give one to a crystal that really has none."], "caution": "Some of these results are doubtful; see the notes after them.", "values": {"formation_energy_eV_per_atom": -2.529, "energy_above_hull_meV_per_atom": 25, "cohesive_energy_eV_per_atom": 3.84, "band_gap_eV": 0.98, "gap_is_direct": true, "least_direct_gap_eV": 0.98, "density_g_per_cm3": 3.52, "volume_Å3_per_atom": 37.75, "magnetic_order": "ferromagnetic", "kind_of_order_is_decided_in_this_method": false, "net_moment_μB_per_formula_unit": 7.0, "dimensions_of_bonding": 3, "is_polar": false, "nearest_neighbours_Å": {"Eu–Cl": 2.77, "Cs–Cl": 3.36}, "neighbours": {"Cs": "9 Cl (1 at 3.36, 4 at 3.69 and 4 at 3.93 Å)", "Eu": "6 Cl (4 at 2.77 and 2 at 2.82 Å) [EuCl₆ octahedron]", "Cl1": "2 Eu at 2.77 Å (180° apart) and 4 Cs at 3.69 Å", "Cl2": "1 Eu at 2.82 Å and 5 Cs (1 at 3.36 and 4 at 3.93 Å)"}, "lowest_mixture_of_other_formulas": [{"formula": "CsCl", "space_group": "Pm-3m", "share_of_atoms": 0.571, "formation_energy_eV_per_atom": -2.341, "structure_is_from": "the Materials Project"}, {"formula": "EuCl2", "space_group": "Pnma", "share_of_atoms": 0.429, "formation_energy_eV_per_atom": -2.838, "structure_is_from": "the Materials Project"}], "energy_above_that_mixture_meV_per_atom": 25}, "structure": {"cell": {"a": 5.536, "c": 17.249}, "sites": [["Cs", "4e", 0, 0, 0.3588], ["Eu", "2a", 0, 0, 0], ["Cl", "4c", 0, 0.5, 0], ["Cl", "4e", 0, 0, 0.1638]], "relaxed_in": "r²SCAN+rVV10", "before_relaxation": {"source": "a calculated one, made by putting other elements into a structure from the Materials Project or the Crystallography Open Database and relaxing it with the learned potential PET-OMat", "space_group": "I4/mmm", "cell": {"a": 5.645, "c": 17.607}, "sites": [["Cs", "4e", 0, 0, 0.3562], ["Eu", "2a", 0, 0, 0], ["Cl", "4c", 0, 0.5, 0], ["Cl", "4e", 0, 0, 0.1622]]}}, "notes_on_the_results": {"notes": ["Through its 6 Cl, Eu shares corners with 4 Eu (Eu–Cl–Eu 180°). That count leaves out Cs.", "The relaxed crystal is itself among the listed phases, one built by analogy with a form of Cs₂CaCl₄.", "The magnetic order is undecided, since the lowest states are too close to rank with confidence.", "The band gap is direct, at Γ. Both edges of the gap belong to the majority spin. r²SCAN puts europium's filled 4f states too high, so the real gap may be much wider than r²SCAN's."], "on_the_method": {"known_error": "On compounds with a large volume per atom in our tests, it missed measured formation enthalpies by 0.06 eV per atom and volumes by 1.7% on average. Its competing phases and elements may have used any of our builds. Put on one zero, their energies agreed within 0.13 meV per atom in nine of ten, but about one magnetic run in fifty ended in another state."}}, "run_times": {"relaxation_and_ground_state": ["r²SCAN+rVV10 single point, 6 runs (spin-polarised): from 17 s (7 atoms, 72 k-points, light settings) to 44 s (7 atoms, 256 k-points) on 4 vCPUs (Intel Xeon), summing to 2.7 min.", "r²SCAN+rVV10 single point (14 atoms, 36 k-points, spin-polarised, light settings): 13 s on 16 vCPUs (Intel Xeon).", "r²SCAN+rVV10 relaxation, 4 runs (spin-polarised): from 11 s (7 atoms, 64 k-points, 6 steps) to 17 s (7 atoms, 200 k-points, 2 steps) on 16 vCPUs (Intel Xeon), summing to 51 s.", "r²SCAN+rVV10 single point with band energies (7 atoms, 200 k-points, bands at 54 k-points, spin-polarised): 22 s on 16 vCPUs (Intel Xeon).", "r²SCAN+rVV10 single point with band energies (7 atoms, 200 k-points, bands at 3 k-points, spin-polarised): 42 s on 4 vCPUs (Intel Xeon).", "Together these used 37 vCPU-minutes."]}}